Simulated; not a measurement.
{"formula": "NbCoPt2", "space_group": "P4/mmm", "property": "electric field gradients and quadrupole couplings", "method": {"name": "r²SCAN", "program": "dft", "known_error": "These runs use the DFT code's usual PAW data, as the ground state did."}, "notes": ["The gradients are for atoms at rest. Vzz is the tensor's principal value of largest size. A coupling is the size of eQVzz/h, for the isotope's tabulated quadrupole moment Q (Stone, IAEA, INDC(NDS)-0833, 2021).", "Spin–orbit coupling is left out, which can move the gradients at and beside Pt. In our tests it moved some heavy elements' by next to nothing, and Bi's in Bi₂Se₃ by over half.", "We haven't compared a gradient at Pt with measurement, so the known error doesn't cover it.", "The gradients are those of the magnetic state, whose order, uneven filling of the orbitals or slight distortion can give a site a gradient or an asymmetry that the structure's symmetry forbids. Where it makes a site's atoms differ, the largest is given. An NQR line leaves out the hyperfine field of that order, which would split it.", "The remaining notes are on the crystal's structure and ground state.", "r²SCAN puts the magnetic metals Cr, Fe and Co too low in energy beside many of their compounds, so one that has been made can seem unstable, most of all where that element is among its competing phases.", "r²SCAN can give a metal moments that are too large, or that the real one lacks, and can choose the wrong order."], "caution": "Some of these results are doubtful; see the notes after them.", "structure": {"cell": {"a": 3.857, "c": 3.935}, "sites": [["Nb", "1a", 0, 0, 0], ["Co", "1c", 0.5, 0.5, 0], ["Pt", "2e", 0, 0.5, 0.5]], "relaxed_in": "r²SCAN", "starting_structure": "a calculated one from the Alexandria database"}, "values": {"sites": {"Nb": {"Vzz_1e21_V_per_m2": -3.13, "asymmetry": 0.0, "isotope": "93Nb", "quadrupole_coupling_size_MHz": 24.2, "highest_NQR_line_MHz": 4.04}, "Co": {"Vzz_1e21_V_per_m2": -2.54, "asymmetry": 0.0, "isotope": "59Co", "quadrupole_coupling_size_MHz": 25.8, "highest_NQR_line_MHz": 5.53}, "Pt": {"Vzz_1e21_V_per_m2": -1.89, "asymmetry": 0.11, "Vzz_axis": "at right angles to c"}}}, "ground_state": {"method": "r²SCAN", "program": "dft", "energy_above_hull_meV_per_atom": 111, "magnetic_order": "antiferromagnetic"}, "notes_on_the_results": {"notes": ["Among the atoms of Pt, Vzz lies along 2 different directions.", "By Löwdin's projections in the DFT code, Pt's d orbitals hold 8.87 electrons, and dxy + dx²−y² − (dxz + dyz)/2 − dz² is +0.04, with z along the axis of Vzz. These counts move charge from anions to cations, so they compare only between sites with like neighbours, and to about 0.03 electron. A positive imbalance makes Vzz more positive, but uneven p orbitals, which aren't counted, often outweigh it.", "The gradient at Pt is what is left of large parts that cancel.", "At Nb and Co, a coarser mesh of k-points may change the gradient by up to a quarter, or by 0.04 × 10²¹ V/m² where it is small."]}, "run_times": {"this_property": ["r²SCAN single point with electric field gradients (8 atoms, 15×15×15 k-mesh, spin-polarised): 31 s on 16 vCPUs (Intel Xeon).", "r²SCAN single point with electric field gradients on a coarser k-mesh as a check (8 atoms, 12×12×12 k-mesh, spin-polarised): 2.2 min on 4 vCPUs (Intel Xeon).", "r²SCAN single point (8 atoms, 9×9×9 k-mesh, spin-polarised): 56 s on 4 vCPUs (Intel Xeon).", "Together these used 21 vCPU-minutes."]}}